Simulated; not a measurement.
{"formula": "Ti2Ta2Nb5", "space_group": "P-1", "property": "Bader charges", "method": {"name": "r²SCAN, with Bader's analysis of the density", "program": "our DFT code", "known_error": "In our tests on over 100 crystals, our DFT code's and VASP's mean charges of an element differed by 0.01 e in the median, and by about 0.3 e at most, in perchlorates, where our DFT code's match a calculation with all the electrons."}, "notes": ["Sites are numbered by element in the order of the structure's list, and are given only where an element's atoms differ by 0.05 e or more.", "A Bader charge is not an oxidation state: in a salt it's usually smaller, and in an alloy it also counts how the atoms share the space.", "Our own script averages the atoms' charges, and gives any maximum of the density on a bond between two like atoms of a non-metal or metalloid to those atoms.", "Electrons between the atoms, as in an electride, count as an atom's unless the density has a maximum there.", "The values leave out spin–orbit coupling."], "values": {"mean_charges_e": {"Ti": 0.8, "Ta": -0.32, "Nb": -0.19}, "charges_of_unlike_sites_e": {"Nb1": -0.24, "Nb2": -0.27, "Nb3": -0.09}, "mean_basin_volumes_Å3": {"Ti": 12.9, "Ta": 19.9, "Nb": 18.9}}, "structure": {"cell": {"a": 2.846, "b": 7.198, "c": 8.042, "alpha": 79.37, "beta": 89.46, "gamma": 81.97}, "sites": [["Ti", "2i", 0.2986, 0.9997, 0.6678], ["Ta", "2i", 0.4261, 0.6726, 0.2238], ["Nb", "1a", 0, 0, 0], ["Nb", "2i", 0.0943, 0.6648, 0.5573], ["Nb", "2i", 0.1964, 0.3336, 0.1128]], "relaxed_in": "r²SCAN", "starting_structure": "a calculated one from the Alexandria database"}, "ground_state": {"method": "r²SCAN", "program": "our DFT code", "energy_above_hull_meV_per_atom": 24, "magnetic_order": "none"}, "run_times": {"this_property": ["Our DFT code, r²SCAN single point with Bader charges (9 atoms, 540 k-points): 23 s on 16 vCPUs (AMD EPYC)."]}}